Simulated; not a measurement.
{"formula": "La2BiCuS5", "space_group": "Pnma", "property": "spin–orbit splittings at the band edges", "method": {"name": "r²SCAN with spin–orbit coupling", "program": "dft", "known_error": "In our tests on 11 semiconductors with no atom heavier than tellurium, r²SCAN's split-off energies were typically 5% under the measured ones (in Carrier and Wei, arXiv:cond-mat/0403409), while its gaps are usually too narrow, and its spin splittings have had only one test against measurement (Sakano et al., arXiv:1205.3005)."}, "notes": ["The bands, and so the gap, were made self-consistent with spin–orbit coupling, with no atom moved.", "The crystal has an inversion, which with time reversal keeps every level twofold, so no band's spins are split.", "The ground state's gap with the coupling is from another run, whose band edges were sought in another way.", "Coordinates of k are in the reciprocal axes of the conventional cell.", "The remaining notes are on the crystal's structure and ground state.", "r²SCAN puts Cu's and Ag's filled d levels too high, so such a compound's gap is typically 0.6 to 1.1 eV too narrow, and can close."], "values": {"r²SCAN_gap_without_the_coupling_eV": 1.25, "r²SCAN_gap_with_the_coupling_eV": 1.13, "valence_top_at": "Γ", "conduction_bottom_at": "near k = (0.27, 0, 0)", "valence_spin_splitting_meV": 0, "valence_spin_splitting_coefficient_α_eV_Å": 0, "conduction_spin_splitting_meV": 0, "conduction_spin_splitting_coefficient_α_eV_Å": 0}, "structure": {"cell": {"a": 12.06, "b": 3.998, "c": 17.075}, "sites": [["La", "4c", 0.0352, 0.25, 0.1733], ["La", "4c", 0.3741, 0.25, 0.0971], ["Bi", "4c", 0.2996, 0.25, 0.8629], ["Cu", "4c", 0.4099, 0.25, 0.4972], ["S", "4c", 0.0102, 0.25, 0.7017], ["S", "4c", 0.0854, 0.25, 0.9262], ["S", "4c", 0.106, 0.25, 0.4687], ["S", "4c", 0.2624, 0.25, 0.2655], ["S", "4c", 0.3087, 0.25, 0.6095]], "relaxed_in": "r²SCAN", "starting_structure": "a calculated one from the Materials Project"}, "ground_state": {"method": "r²SCAN", "program": "dft", "energy_above_hull_meV_per_atom": 0, "magnetic_order": "none"}, "notes_on_the_results": {"notes": ["Without the coupling, neither edge is a threefold level that lies clear of the other bands, so no split-off energy is given."]}, "run_times": {"this_property": ["r²SCAN+SOC single point with band energies (36 atoms, 12 k-points, with a search for the band edges over many further k-points): 2.4 min on 16 vCPUs (AMD EPYC)."]}}